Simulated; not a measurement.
{"formula": "Li2Pd(OH)6", "space_group": "P-3", "property": "electric field gradients and quadrupole couplings", "method": {"name": "r²SCAN+rVV10", "program": "dft", "known_error": "In our tests on 74 crystals, 83 quadrupole couplings of various elements lay typically 10% from the measured ones, and within 25% four times in five, though small ones can be far off."}, "notes": ["The gradients are for atoms at rest. Vzz is the tensor's principal value of largest size. A coupling is the size of eQVzz/h, for the isotope's tabulated quadrupole moment Q (Stone, IAEA, INDC(NDS)-0833, 2021).", "Our tests had no ²H. Where water or a CH₃, NH₃ or NH₄ group turns, a measured coupling is an average, and can be far smaller.", "The remaining notes are on the crystal's structure and ground state.", "In our tests on compounds of Rh, Ir, Pd, Pt or Au with oxygen or a halogen, the gap in r²SCAN+rVV10 was typically 30 to 50% narrower than HSE06's, which may itself be too wide."], "structure": {"cell": {"a": 5.277, "c": 4.47}, "sites": [["Li", "2d", "1/3", "2/3", 0.0444], ["Pd", "1a", 0, 0, 0], ["O", "6g", 0.0088, 0.3228, 0.7585], ["H", "6g", 0.1433, 0.3607, 0.5924]], "relaxed_in": "r²SCAN+rVV10", "starting_structure": "a calculated one, made by putting other elements into a structure from the Materials Project or the Crystallography Open Database and relaxing it with the learned potential PET-OMat"}, "values": {"sites": {"Li": {"Vzz_1e21_V_per_m2": 0.028, "asymmetry": 0.0, "Vzz_axis": "along c", "isotope": "7Li", "quadrupole_coupling_size_MHz": 0.027, "highest_NQR_line_MHz": 0.014}, "Pd": {"Vzz_1e21_V_per_m2": null}, "O": {"Vzz_1e21_V_per_m2": -12.8, "asymmetry": 0.69, "isotope": "17O", "quadrupole_coupling_size_MHz": 7.9, "highest_NQR_line_MHz": 2.2}, "H": {"Vzz_1e21_V_per_m2": 3.68, "asymmetry": 0.08, "isotope": "2H", "quadrupole_coupling_size_MHz": 0.255, "highest_NQR_line_MHz": 0.196}}}, "ground_state": {"method": "r²SCAN+rVV10", "program": "dft", "energy_above_hull_meV_per_atom": 0, "magnetic_order": "none"}, "notes_on_the_results": {"notes": ["In 10²¹ V/m², Vzz comes out as +1.27 (asymmetry 0.00) at Pd. That isn't given as a value, since it's what is left of large parts that cancel, on which our codes have disagreed."]}, "run_times": {"this_property": ["r²SCAN+rVV10 single point with electric field gradients (15 atoms, 384 k-points): 5 s on 16 vCPUs (Intel Xeon)."]}}